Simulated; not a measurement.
{"formula": "Mg2Ni3Ga", "space_group": "R-3m", "property": "surface energy and work function", "of": {"face": "(1 0 -1 1)", "termination": "half a plane of Ni, with Mg at 0.50 Å beneath it as cut"}, "method": {"name": "r²SCAN on a slab", "program": "dft", "known_error": "In our r²SCAN tests, work functions were 0.2 eV too low on average and up to 0.7 (37 faces of 16 crystals), and five elements' mean surface energies within 21% of measurement; compounds' are untested."}, "notes": ["The slab has no spin, so any moment that Ni would take up at the face is left out.", "The surface stress is rough: in our test on one face of a metal, it went from 0.8 to 1.9 N/m with the mesh and the thickness.", "The cut leaves half of one plane on each side, and a face that ends in a whole plane can have very different values.", "The cut breaks 34.7 Mg–Ni (2.79 to 2.86 Å), 14.9 Mg–Mg (2.81 to 3.03 Å), 9.9 Mg–Ga (2.91 Å), 9.9 Ni–Ni (2.49 Å) and 5.0 Ni–Ga (2.38 Å) bonds per nm², for the two new faces together.", "The slab is bare and stoichiometric. A learned potential (PET-OMat) chose its cut and starting positions, from which r²SCAN relaxed it. A reconstruction may have been missed, and no other thickness was tried."], "values": {"surface_energy_J_per_m2": 1.76, "work_function_eV": 3.45, "tensile_surface_stress_averaged_over_directions_N_per_m": 0.9, "outer_atoms_move_out_from_slab_middle_A": {"Ni": -0.17}}, "structure": {"cell": {"a": 4.971, "c": 11.385}, "sites": [["Mg", "6c", 0, 0, 0.3766], ["Ni", "9d", 0.5, 0, 0.5], ["Ga", "3a", 0, 0, 0]], "relaxed_in": "r²SCAN", "starting_structure": "a calculated one from the Open Quantum Materials Database", "slab": {"atoms": 48, "thickness_A": 16.1, "surface_cell": {"a": 4.76, "b": 8.49, "gamma": 92.9}}}, "ground_state": {"method": "r²SCAN", "program": "dft", "energy_above_hull_meV_per_atom": 0, "magnetic_order": "none"}, "notes_on_the_results": {"notes": ["Another cut of this face gives 1.7 J/m², as the mean of its two sides.", "Another cut of this face gives 1.71 J/m², as the mean of its two sides."]}, "run_times": {"this_property": ["The learned potential PET-OMat, first guess at the structure, which DFT may not use (6 atoms): 11 s on 4 vCPUs (AMD EPYC).", "The learned potential PET-OMat, screening and relaxations of candidate slabs, 3 runs (at most 112 atoms): from 42 s (1 face) to 2.3 min (12 faces) on 16 vCPUs (AMD EPYC), summing to 4.3 min.", "r²SCAN relaxation in a fixed cell, 7 runs (cell with vacuum, 4 steps): from 25 s (24 atoms, 64 k-points) to 6.9 min (48 atoms, 40 k-points) on 16 vCPUs (Intel Xeon), summing to 15 min.", "r²SCAN single point, 10 runs: from 36 s (24 atoms, 121 k-points, cell with vacuum) to 4.0 min (48 atoms, 84 k-points, cell with vacuum) on 16 vCPUs (Intel Xeon), summing to 20 min.", "r²SCAN single point, 3 runs (6 atoms): from 46 s (2,448 k-points) to 99 s (2,508 k-points) on 4 vCPUs (Intel Xeon), summing to 3.3 min.", "Together these used 11 vCPU-hours.", "These runs were for 7 cuts of its faces together."]}}